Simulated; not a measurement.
{"series": "Core levels of the products of the adsorption of F2 on bare oxides", "what_changes": "the oxide", "about": "These values are gathered from the members' own records, and the series may have further members that aren't given here. A pair of members is compared in the methods that have both. The methods disagree on it if two put it in opposite orders, each by more than any stated margin, and it's otherwise too close to tell if one is within that margin. Signs are counted likewise. A percentage is null where the mean size is within the margin. Agreement between methods doesn't show that they're right.", "quantities": [{"quantity": "F 1s binding energy from the clean face's vacuum level, in eV", "methods_and_checks": ["Plane-wave PAW DFT in VASP 6.6.1, as the difference of total energies with and without a core hole, corrected on a surface for the hole's periodic images. Each functional takes the same structure, which r²SCAN+rVV10 in our DFT code relaxed, mostly from a learned potential's proposal. Each element's binding energies are tied to one measured line, so the functionals' agreement on their size shows little, and it's their changes between members that test them. The runs have a frozen core, and on our test molecules r²SCAN's 2p shifts of Al, Si, P and S were on average 6 to 7% larger than all-electron PySCF's, by up to 0.6 eV, and some metals' were off by as large a share or more. A small shift whose initial- and final-state parts nearly cancel can be off by a larger one. A member with unlike atoms of an element gives the sort that its note names. Unless the quantity names an element, that atom can be of another element from one member to the next, as the one that binds comes first. Outside metals each face has its own zero, its vacuum level, so a change of binding energy between faces includes that of their potentials, and spectra wouldn't show it as it stands. Members can differ in their site and coverage, and their own records have the known errors."], "members": [{"member": "bare MgO(100)", "note": "1s of F, bonded to 4 Mg of the surface; its sort is unchecked against measurements", "r²SCAN": 689.83, "HSE06": 689.6, "PBEsol": 689.8}, {"member": "bare anatase TiO₂(101)", "note": "1s of F, bonded to 2 Ti of the surface; its sort is unchecked against measurements", "r²SCAN": 690.24, "HSE06": 690.28, "PBEsol": 690.18}, {"member": "bare monoclinic ZrO₂(-111)", "note": "1s of F, bonded to 3 Zr of the surface; its sort is unchecked against measurements", "r²SCAN": 690.34, "HSE06": 690.32, "PBEsol": 690.3}, {"member": "bare bixbyite In₂O₃(111)", "note": "1s of F, bonded to 3 In of the surface; its sort is unchecked against measurements", "r²SCAN": 690.53, "HSE06": 690.44, "PBEsol": 690.39}, {"member": "bare hexagonal La₂O₃(0001)", "note": "1s of F, bonded to 3 La of the surface; its own record has a doubt; its sort is unchecked against measurements. Its energy was slow to settle, as La₂O₃'s is without a hole too.", "r²SCAN": 688.12, "HSE06": 688.03, "PBEsol": 688.18}, {"member": "bare monoclinic HfO₂(-111)", "note": "1s of F, bonded to 3 Hf of the surface; its sort is unchecked against measurements", "r²SCAN": 689.3, "HSE06": 689.19, "PBEsol": 689.33}], "agreement": {"margin": 0.1, "all methods": {"on_each_member's_sign": {"agree": 6, "disagree": 0}, "on_each_pair's_order": {"agree": 13, "disagree": 0, "too_close_to_tell": 2}}, "HSE06 against r²SCAN": {"on_each_member's_sign": {"agree": 6, "disagree": 0}, "on_each_pair's_order": {"agree": 14, "disagree": 0, "too_close_to_tell": 1}, "mean_difference": -0.0833, "mean_absolute_difference_as_percent_of_the_mean_size": 0.0, "mean_absolute_difference_in_changes_between_members_as_percent_of_their_mean_size": 10.4}, "PBEsol against r²SCAN": {"on_each_member's_sign": {"agree": 6, "disagree": 0}, "on_each_pair's_order": {"agree": 13, "disagree": 0, "too_close_to_tell": 2}, "mean_difference": -0.03, "mean_absolute_difference_as_percent_of_the_mean_size": 0.0, "mean_absolute_difference_in_changes_between_members_as_percent_of_their_mean_size": 8.2}}}, {"quantity": "shift from free F2's F bonded to F, in eV", "methods_and_checks": ["Plane-wave PAW DFT in VASP 6.6.1, as the difference of total energies with and without a core hole, corrected on a surface for the hole's periodic images. Each functional takes the same structure, which r²SCAN+rVV10 in our DFT code relaxed, mostly from a learned potential's proposal. Each element's binding energies are tied to one measured line, so the functionals' agreement on their size shows little, and it's their changes between members that test them. The runs have a frozen core, and on our test molecules r²SCAN's 2p shifts of Al, Si, P and S were on average 6 to 7% larger than all-electron PySCF's, by up to 0.6 eV, and some metals' were off by as large a share or more. A small shift whose initial- and final-state parts nearly cancel can be off by a larger one. A member with unlike atoms of an element gives the sort that its note names. Unless the quantity names an element, that atom can be of another element from one member to the next, as the one that binds comes first. Outside metals each face has its own zero, its vacuum level, so a change of binding energy between faces includes that of their potentials, and spectra wouldn't show it as it stands. Members can differ in their site and coverage, and their own records have the known errors."], "members": [{"member": "bare MgO(100)", "note": "1s of F, bonded to 4 Mg of the surface; counted from free F2's F bonded to F; its sort is unchecked against measurements", "r²SCAN": -6.91, "HSE06": -7.13, "PBEsol": -7.04}, {"member": "bare anatase TiO₂(101)", "note": "1s of F, bonded to 2 Ti of the surface; counted from free F2's F bonded to F; its sort is unchecked against measurements", "r²SCAN": -6.5, "HSE06": -6.45, "PBEsol": -6.67}, {"member": "bare monoclinic ZrO₂(-111)", "note": "1s of F, bonded to 3 Zr of the surface; counted from free F2's F bonded to F; its sort is unchecked against measurements", "r²SCAN": -6.4, "HSE06": -6.41, "PBEsol": -6.54}, {"member": "bare bixbyite In₂O₃(111)", "note": "1s of F, bonded to 3 In of the surface; counted from free F2's F bonded to F; its sort is unchecked against measurements", "r²SCAN": -6.21, "HSE06": -6.29, "PBEsol": -6.45}, {"member": "bare hexagonal La₂O₃(0001)", "note": "1s of F, bonded to 3 La of the surface; counted from free F2's F bonded to F; its own record has a doubt; its sort is unchecked against measurements. Its energy was slow to settle, as La₂O₃'s is without a hole too.", "r²SCAN": -8.63, "HSE06": -8.71, "PBEsol": -8.66}, {"member": "bare monoclinic HfO₂(-111)", "note": "1s of F, bonded to 3 Hf of the surface; counted from free F2's F bonded to F; its sort is unchecked against measurements", "r²SCAN": -7.45, "HSE06": -7.54, "PBEsol": -7.51}], "agreement": {"margin": 0.1, "all methods": {"on_each_member's_sign": {"agree": 6, "disagree": 0}, "on_each_pair's_order": {"agree": 13, "disagree": 0, "too_close_to_tell": 2}}, "HSE06 against r²SCAN": {"on_each_member's_sign": {"agree": 6, "disagree": 0}, "on_each_pair's_order": {"agree": 14, "disagree": 0, "too_close_to_tell": 1}, "mean_difference": -0.0717, "mean_absolute_difference_as_percent_of_the_mean_size": 1.3, "mean_absolute_difference_in_changes_between_members_as_percent_of_their_mean_size": 10.2}, "PBEsol against r²SCAN": {"on_each_member's_sign": {"agree": 6, "disagree": 0}, "on_each_pair's_order": {"agree": 13, "disagree": 0, "too_close_to_tell": 2}, "mean_difference": -0.128, "mean_absolute_difference_as_percent_of_the_mean_size": 1.8, "mean_absolute_difference_in_changes_between_members_as_percent_of_their_mean_size": 8.9}}}, {"quantity": "shift from the substrate's own line, of a surface atom that the species has changed, in eV", "methods_and_checks": ["Plane-wave PAW DFT in VASP 6.6.1, as the difference of total energies with and without a core hole, corrected on a surface for the hole's periodic images. Each functional takes the same structure, which r²SCAN+rVV10 in our DFT code relaxed, mostly from a learned potential's proposal. Each element's binding energies are tied to one measured line, so the functionals' agreement on their size shows little, and it's their changes between members that test them. The runs have a frozen core, and on our test molecules r²SCAN's 2p shifts of Al, Si, P and S were on average 6 to 7% larger than all-electron PySCF's, by up to 0.6 eV, and some metals' were off by as large a share or more. A small shift whose initial- and final-state parts nearly cancel can be off by a larger one. A member with unlike atoms of an element gives the sort that its note names. Unless the quantity names an element, that atom can be of another element from one member to the next, as the one that binds comes first. Outside metals each face has its own zero, its vacuum level, so a change of binding energy between faces includes that of their potentials, and spectra wouldn't show it as it stands. Members can differ in their site and coverage, and their own records have the known errors."], "members": [{"member": "bare MgO(100)", "note": "2p3/2 of surface Mg bonded to 4 O, and to 2 F of the species; its sort is unchecked against measurements", "r²SCAN": 0.99, "HSE06": 1.06, "PBEsol": 0.97}, {"member": "bare anatase TiO₂(101)", "note": "2p3/2 of surface Ti bonded to 4 O, and to 2 F of the species; its own record has a doubt; its sort is unchecked against measurements. Its energy was slow to settle, probably as electrons drifted into a level that the hole pulls down, so every functional's value may include some or all of that transfer.", "HSE06": 0.65, "PBEsol": 0.57}, {"member": "bare monoclinic ZrO₂(-111)", "note": "3d5/2 of surface Zr bonded to 5 O, and to 2 F of the species; its sort is unchecked against measurements", "r²SCAN": 0.55, "HSE06": 0.59, "PBEsol": 0.53}, {"member": "bare bixbyite In₂O₃(111)", "note": "3d5/2 of surface In bonded to 4 O, and to 2 F of the species; its sort is unchecked against measurements", "r²SCAN": 0.68, "HSE06": 0.73}, {"member": "bare hexagonal La₂O₃(0001)", "note": "1s of surface O bonded to O and 4 La; its own record has a doubt; its sort is unchecked against measurements. Its energy was slow to settle, as La₂O₃'s is without a hole too.", "r²SCAN": 3.04, "HSE06": 3.16, "PBEsol": 2.94}, {"member": "bare monoclinic HfO₂(-111)", "note": "4f7/2 of surface Hf bonded to 6 O, and to F of the species; its sort is unchecked against measurements", "r²SCAN": -0.01, "HSE06": 0.0, "PBEsol": 0.01}]}]}